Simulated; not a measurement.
{"formula": "RbMnF3", "space_group": "Pm-3m", "property": "band gap", "method": {"name": "HSE06, without phonons or spin–orbit coupling", "program": "dft", "known_error": "We have no test on such salts of divalent manganese, and in our tests on ten ionic halides without moments, to which it gave 4 to 6 eV, HSE06 was 1.1 to 2.6 eV narrower than the measured band gap."}, "notes": ["Whether the gap is direct is judged in the zone of the magnetic cell, which is twice as large as the crystal's primitive cell and folds its bands.", "Excitations within a partly filled d shell can absorb light far below this gap.", "The remaining notes are on the crystal's structure and ground state.", "r²SCAN+U can choose the wrong magnetic order, or give one to a crystal that really has none."], "structure": {"cell": {"a": 4.244}, "sites": [["Rb", "1a", 0, 0, 0], ["Mn", "1b", 0.5, 0.5, 0.5], ["F", "3c", 0, 0.5, 0.5]], "relaxed_in": "r²SCAN+U (U = 1.7 eV on Mn)", "starting_structure": "a calculated one from the Materials Project"}, "values": {"band_gap_eV": 5.48, "gap_type": "indirect", "least_direct_gap_eV": 5.57, "sizes_of_the_largest_moments_within_atomic_spheres_μB": {"Mn": 4.27}}, "ground_state": {"method": "r²SCAN+U", "program": "dft", "energy_above_hull_meV_per_atom": 0, "band_gap_eV": 4.45, "magnetic_order": "antiferromagnetic"}, "run_times": {"this_property": ["HSE06 single point with band energies (10 atoms, 3×3×3 k-mesh, bands at 3 k-points, spin-polarised): 11 s on 16 vCPUs (AMD EPYC)."]}}